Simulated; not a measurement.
{"material": "amorphous Si₅₂Al₃₆B₁₂ oxide", "nominal_atomic_percent": {"Al": 13.04, "B": 4.35, "O": 63.77, "Si": 18.84}, "how_its_cells_were_made": "The learned potential PET-MAD-S 1.6 cooled 6 melts of about 101 atoms (starting temperature 4300 to 4500 K) at 120 K/ps, with its pressure corrected to DFT's, to 45% of their starting temperature, and then to 300 K in a few ps. VASP, in r²SCAN+rVV10 without spin, then relaxed each glass's atoms and volume at 0 K. Springs kept the hot anions from pairing. So fast a quench leaves more disorder than a real glass has, and the composition may really crystallise or unmix.", "cell": "Number 3 of 6. One cell's values scatter about the glass's.", "atoms_in_the_cell": {"Al": 12, "B": 4, "O": 62, "Si": 19}, "structure": {"method": "A learned potential's quench, last relaxed in r²SCAN+rVV10 by our DFT code.", "cubic_cell_side_angstrom": 10.868, "positions_angstrom": {"Al": [[6.66, 2.53, 8.1], [3.16, 7.64, 6.53], [5.94, 4.21, 4.06], [6.29, 4.05, 10.41], [7.15, 1.63, 5.49], [8.75, 10.53, 1.24], [6.37, 1.93, 2.29], [6.33, 0.24, 10.19], [4.51, 9.88, 3.78], [2.27, 2.76, 0.72], [2.67, 6.53, 9.35], [1.66, 5.47, 2.2]], "B": [[10.8, 3.83, 1.94], [7.24, 8.54, 0.18], [0.2, 5.52, 10.77], [1.71, 0.03, 3.2]], "O": [[2.89, 4.31, 1.58], [3.54, 1.84, 5.04], [2.49, 6.81, 2.76], [5.71, 1.81, 6.64], [8.42, 7.93, 10.8], [1.36, 5.91, 10.28], [5.31, 3.29, 9.1], [5.19, 3.33, 2.53], [9.89, 5.31, 10.09], [10.55, 8.04, 9.25], [2.92, 10.42, 3.48], [4.69, 8.24, 3.21], [0.86, 10.25, 2.34], [2.79, 2.99, 9.97], [4.11, 9.8, 0.99], [7.12, 1.24, 9.11], [0.7, 5.92, 5.3], [9.83, 3.89, 7.92], [9.22, 6.83, 4.6], [0.17, 5.27, 1.27], [4.98, 4.0, 5.48], [10.82, 8.08, 1.1], [7.15, 3.31, 0.91], [6.43, 9.77, 7.5], [5.28, 0.43, 2.81], [0.66, 2.89, 1.25], [0.32, 8.19, 3.85], [3.44, 2.94, 7.4], [5.15, 5.0, 0.4], [6.98, 5.57, 4.34], [3.59, 5.24, 8.71], [1.24, 1.2, 3.81], [0.66, 4.34, 3.24], [4.72, 5.6, 3.05], [3.03, 1.37, 1.41], [9.81, 10.18, 10.78], [3.47, 7.73, 10.33], [7.59, 4.14, 9.19], [1.88, 7.24, 7.87], [5.51, 1.21, 0.56], [6.02, 7.93, 0.22], [8.18, 1.28, 1.64], [10.63, 8.03, 6.54], [2.44, 9.12, 5.95], [1.17, 9.78, 8.09], [1.4, 3.28, 5.48], [7.23, 9.95, 0.4], [6.91, 2.5, 3.98], [5.13, 9.82, 9.6], [1.57, 0.8, 6.39], [7.24, 8.02, 5.68], [8.18, 5.59, 6.63], [7.69, 10.85, 5.47], [9.45, 3.58, 2.14], [9.21, 9.54, 2.57], [3.62, 6.71, 5.17], [9.38, 2.75, 10.43], [3.71, 10.65, 7.65], [5.3, 9.85, 5.28], [4.42, 8.06, 7.66], [7.84, 2.87, 6.68], [9.77, 3.94, 5.26]], "Si": [[3.68, 3.65, 8.83], [3.87, 6.95, 3.61], [10.67, 7.29, 5.08], [10.73, 8.99, 2.5], [4.6, 8.7, 10.79], [8.9, 4.13, 6.61], [8.67, 2.74, 1.03], [0.41, 4.38, 4.86], [9.22, 4.02, 9.42], [6.76, 9.58, 5.9], [1.92, 1.77, 5.16], [4.49, 4.6, 1.79], [4.31, 0.47, 1.45], [7.8, 6.53, 5.3], [9.95, 8.59, 10.66], [4.39, 2.68, 6.13], [2.24, 10.34, 6.99], [0.58, 8.28, 7.93], [4.89, 9.56, 7.94]]}}, "density": {"method": "The volume that VASP's r²SCAN+rVV10 gave after the learned potential's quench.", "known_error": "It was 4% from the measured density (root mean square) in 45 oxide glasses and dense films.", "g_per_cm3": 2.45}, "thermal_conductivity": {"method": "Calculated by the harmonic theory of Allen and Feldman, in r²SCAN+rVV10 without spin, by our plane-wave PAW DFT code. That relaxed the cell's atoms again at its volume, to 0.003 eV/Å, and found its force constants by perturbation theory, at 500 eV and Γ. They were interpolated to 4×4×4 wavevectors, with the long-ranged forces of the Born charges. A mode's diffusivity sums its couplings to the others by the heat flux, and we gave that sum's delta function a Gaussian's standard deviation of 1.6 meV, which is four spacings of the lower half of the modes. The modes have Bose–Einstein statistics, and the structure is frozen at every temperature. Anharmonicity, the long free paths of sound waves, any electrons' heat and a film's interfaces are left out.", "known_error": "It usually reads low, and it failed its check on films. For about 55 bulk oxide glasses at room temperature, it gave a median 0.8 of the measured value, and 0.65 to 1.1 for eight in ten. About a quarter of those were measured as diffusivities, which we multiplied by our own heat capacities. For 19 oxide and nitride films the median was 0.8 too, but that range was 0.5 to 1.6, and it predicted the changes between one laboratory's films no better than assuming none. In–Zn and In–Ga–Zn oxides read 0.45 to 0.75, and no oxide of Hf or Zr could be checked. Other temperatures are nearly unchecked, and the cold values can be much lower still, as Si₃N₄'s was at 100 K.", "at_300_k_w_per_m_k": 0.907, "along_x_y_and_z_at_300_k_w_per_m_k": [0.886, 0.864, 0.971], "by_temperature_w_per_m_k": {"100 K": 0.423, "150 K": 0.607, "200 K": 0.739, "250 K": 0.835, "300 K": 0.907, "400 K": 1.01, "500 K": 1.07, "600 K": 1.11}}, "dielectric_response": {"method": "Perturbation theory in r²SCAN+rVV10 by our DFT code, on a shifted 2×2×2 mesh, with the ions' part from the harmonic modes at Γ. One soft mode can dominate that part in a cell.", "known_error": "These weren't themselves checked against measurements. In 356 oxide cells both constants were a median 2% above those of a method in VASP, whose static constant erred by about 25% against measured oxides. That one was 1.6 to 1.8 times too high for five of nine films with much La or Zr, and only 0.4 to 0.6 of the four highest measured constants, those of Nb₂O₅, SrTa₂O₆, LaLuO₃ and a bismuth borate.", "electronic_dielectric_constant": 2.33, "static_dielectric_constant": 5.0, "mean_born_charges_e": {"Al": 2.7, "B": 2.29, "O": -1.64, "Si": 3.16}}, "run_times": ["r²SCAN+rVV10 relaxation, perturbation theory with a field and Allen–Feldman sums in our DFT code (97 atoms): 348 s on 16 vCPUs (AMD EPYC)."]}